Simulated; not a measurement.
{"formula": "La2MnPd3Ge4", "space_group": "P-4m2", "property": "Bader charges", "method": {"name": "r²SCAN, with Bader's analysis of the density", "program": "our DFT code", "known_error": "In our tests on over 100 crystals, our DFT code's and VASP's mean charges of an element differed by 0.01 e in the median, and by about 0.3 e at most, in perchlorates, where our DFT code's match a calculation with all the electrons."}, "notes": ["Sites are numbered by element in the order of the structure's list, and are given only where an element's atoms differ by 0.05 e or more.", "A Bader charge is not an oxidation state: in a salt it's usually smaller, and in an alloy it also counts how the atoms share the space.", "Our own script averages the atoms' charges, and gives any maximum of the density on a bond between two like atoms of a non-metal or metalloid to those atoms.", "Electrons between the atoms, as in an electride, count as an atom's unless the density has a maximum there.", "The remaining notes are on the crystal's structure and ground state.", "r²SCAN can give a metal moments that are too large, or that the real one lacks, and can choose the wrong order."], "values": {"mean_charges_e": {"La": 1.59, "Mn": 0.57, "Pd": -0.82, "Ge": -0.32}, "charges_of_unlike_sites_e": {"Pd1": -0.75, "Pd2": -0.86, "Ge1": -0.01, "Ge2": -0.01, "Ge3": -0.64}, "mean_basin_volumes_Å3": {"La": 21.8, "Mn": 14.4, "Pd": 20.6, "Ge": 19.1}}, "structure": {"cell": {"a": 4.332, "c": 10.462}, "sites": [["La", "2g", 0, 0.5, 0.2547], ["Mn", "1a", 0, 0, 0], ["Pd", "1b", 0.5, 0.5, 0], ["Pd", "2g", 0, 0.5, 0.6241], ["Ge", "1c", 0.5, 0.5, 0.5], ["Ge", "1d", 0, 0, 0.5], ["Ge", "2g", 0, 0.5, 0.865]], "relaxed_in": "r²SCAN", "starting_structure": "a calculated one from the Alexandria database"}, "ground_state": {"method": "r²SCAN", "program": "our DFT code", "energy_above_hull_meV_per_atom": 19, "magnetic_order": "antiferromagnetic"}, "run_times": {"this_property": ["Our DFT code, r²SCAN single point with Bader charges (20 atoms, 256 k-points, spin-polarised): 73 s on 16 vCPUs (AMD EPYC)."]}}